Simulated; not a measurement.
{"formula": "MnIn2Br6Cl2", "space_group": "C2/m", "property": "altermagnetism and spin splitting", "method": {"name": "r²SCAN+U+rVV10 (U = 1.7 eV on Mn)", "program": "dft", "known_error": "Its classing of a given order agreed with a second analysis for all 137 antiferromagnets in our tests, so it is as sure as the calculated order and structure."}, "notes": ["These values belong to the calculated collinear order, which may well not be the real one, and another order would have others.", "The remaining notes are on the crystal's structure and ground state.", "In our tests on five chlorides and bromides, the gap in r²SCAN with a U was up to 1.5 eV too narrow.", "r²SCAN+U+rVV10 can choose the wrong magnetic order, or give one to a crystal that really has none."], "caution": "The crystal's structure or ground state is in some doubt; see the notes after the results.", "values": {"is_altermagnet": false, "largest_spin_moment_within_a_sphere_μB": 4.51}, "structure": {"cell": {"a": 14.033, "b": 7.738, "c": 6.411, "beta": 95.09}, "sites": [["Mn", "2a", 0, 0, 0], ["In", "4i", 0.1714, 0, 0.6121], ["Br", "4i", 0.3445, 0, 0.7145], ["Br", "8j", 0.0778, 0.2443, 0.7658], ["Cl", "4i", 0.1585, 0, 0.2339]], "relaxed_in": "r²SCAN+U+rVV10 (U = 1.7 eV on Mn)", "starting_structure": "a calculated one from the Open Quantum Materials Database"}, "ground_state": {"method": "r²SCAN+U+rVV10", "program": "dft", "energy_above_hull_meV_per_atom": 92, "magnetic_order": "antiferromagnetic"}, "notes_on_the_results": {"notes": ["In the calculated order, spins are opposed in all of the Mn–Mn pairs at 6.41 Å and in all at 7.74 Å. The real crystal's pattern can be another.", "It isn't an altermagnet, since a translation takes one spin's atoms to the other's, which makes the two spins' bands the same at every k-point. None of the orders that were searched is one.", "The remaining notes are on the crystal's structure and ground state.", "The crystal's relaxation moved far from the starting structure."]}}